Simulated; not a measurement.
{"formula": "Ti3Ru", "space_group": "Immm", "property": "Bader charges", "method": {"name": "r²SCAN, with Bader's analysis of the density", "program": "our DFT code", "known_error": "In our tests on over 100 crystals, our DFT code's and VASP's mean charges of an element differed by 0.01 e in the median, and by about 0.3 e at most, in perchlorates, where our DFT code's match a calculation with all the electrons."}, "notes": ["Sites are numbered by element in the order of the structure's list, and are given only where an element's atoms differ by 0.05 e or more.", "A Bader charge is not an oxidation state: in a salt it's usually smaller, and in an alloy it also counts how the atoms share the space.", "Our own script averages the atoms' charges, and gives any maximum of the density on a bond between two like atoms of a non-metal or metalloid to those atoms.", "Electrons between the atoms, as in an electride, count as an atom's unless the density has a maximum there."], "structure": {"cell": {"a": 3.1, "b": 4.484, "c": 9.02}, "sites": [["Ti", "2a", 0, 0, 0], ["Ti", "4j", 0.5, 0, 0.272], ["Ru", "2c", 0.5, 0.5, 0]], "relaxed_in": "r²SCAN", "starting_structure": "a calculated one from the Alexandria database"}, "values": {"mean_charges_e": {"Ti": 0.76, "Ru": -2.28}, "charges_of_unlike_sites_e": {"Ti1": 0.95, "Ti2": 0.67}, "mean_basin_volumes_Å3": {"Ti": 12.8, "Ru": 24.4}}, "ground_state": {"method": "r²SCAN", "program": "our DFT code", "energy_above_hull_meV_per_atom": 3, "magnetic_order": "none"}, "run_times": {"this_property": ["Our DFT code, r²SCAN single point with Bader charges (4 atoms, 3,456 k-points): 18 s on 4 vCPUs (AMD EPYC)."]}}